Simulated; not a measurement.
{"step": "CH3CH2C(O)CHCHCHCHCH* → CH3CH2C(O)CHCHCCHCH* + H*", "face": "Mo(110)", "about": "Part of a network of reactions for the thermal atomic layer deposition of Mo on itself. The slab was cut from the crystal at rev-vdW-DF2's lattice (a = 3.149 Å), and is 6.7 Å thick, with its lowest 50% of atoms held. In rev-vdW-DF2's tests of this slab with Cl, CO and an adatom, a finer k-mesh than the energies' moved an energy of adsorption by up to 0.03 eV (1.5%), a wider cell (where the site was the same) by 0.02 eV (0.8%), and more held layers by 0.02 eV (0.9%), where the percentages are of those energies' mean size. ", "method": "Plane-wave PAW DFT in our DFT code. rev-vdW-DF2 made the structures and vibrations, from starts that learned potentials proposed, and r²SCAN+rVV10, optB88-vdW and RPBE are single points on those structures. optB88-vdW is close kin to rev-vdW-DF2, so their agreement shows little, and RPBE has no dispersion, so it binds large fragments too weakly. A star marks what is adsorbed. Each fragment is alone in its cell on a clean face, where a film that grows is crowded and rough. Energies are electronic, with no zero-point energy unless they say so. The slab is Mo64, with its lowest 32 atoms held, in a cell of 1.12 nm² by 25 Å, with a dipole correction. Its k-mesh is 2×2 shifted for structures and 3×3 for energies, which are extrapolated from a Gaussian smearing of 0.2 eV. Each energy had a search for lower electronic states. rev-vdW-DF2's also tested for a magnet, and the other methods have spin only where it found one. Wavenumbers are with the slab held still, so by the reduced mass the stretch of a bond to one of its atoms is too low, by up to about half where that atom is much the lighter. Reactants and products are each at their lowest found, and apart, from runs that aren't among those timed here. Atoms count as bonded within 1.22 times the sum of their covalent radii plus 0.1 Å, and hollows of different stacking aren't told apart.", "search": "The learned potential PET-MAD began 18 scans and 40 guesses with the bonds half made, and refined the lowest, which it also tried at 24 other places. Another learned potential climbed from 32 copies of the lowest tops. DFT tried 4 of the lowest paths, and a lower one may exist. Moves between sites and conformers are taken to be faster than the step. One calculator jumped between all these structures, which is the likely cause of any warning on its trajectory's energy.", "known_errors": ["Against 15 barriers of small molecules on Ru, Rh, Ir and NiAl, derived from measurements (three are those of functionals that match molecular beams, one of them RPBE), the mean absolute error was 0.41 eV (46% of the mean size) in rev-vdW-DF2, 0.50 (55%) in r²SCAN+rVV10, 0.35 (39%) in optB88-vdW and 0.16 (18%) in RPBE. On average rev-vdW-DF2 put the 7 from the gas 0.56 eV (77%) too low, the 5 splittings on the surface 0.29 eV (31%) too low and the 3 recombinations 0.28 eV (22%) too high. In rev-vdW-DF2, 29 differences between them of over 0.2 eV (0.87 on average) were 58% off, and 86% had the right sign. So rev-vdW-DF2 missed our pass mark (0.2 eV and 25%, with differences under 50% off and 85% right in sign). RPBE met it. Trends between faces are barely tested. No measured case had a halogen, a precursor or a large ligand, or was on Mo or a silicide.", "A random 162 steps were searched again on PET-MAD alone, about three times as hard and from another seed. In rev-vdW-DF2 its top was over 0.1 eV lower (about 14% of a typical barrier) in 24, and that much higher in 11. Only 10 of the lower ones were converged saddles that lead to the products, and those were at most 0.5 eV lower.", "As a test of the program alone, VASP made r²SCAN+rVV10 single points on the same structures for 1099 steps of smaller fragments without spin. Its barriers differed from our DFT code's by a mean 0.004 eV (0.6% of their mean size), and by at most 0.03."], "outcome": "The top is a saddle that was converged on DFT's forces, with a negative curvature along its mode. DFT relaxations from its two sides gave the structures before and after it. Those could stop at 0.05 eV/Å, so either may be a shelf and no true minimum.", "top_above_the_reactants_eV": {"rev-vdW-DF2": 0.4, "r²SCAN+rVV10": 0.43, "optB88-vdW": 0.43, "RPBE": 0.43, "range": "0.03 eV, 7% of their mean size (0.03 eV without RPBE)"}, "reaction_energy_eV": {"rev-vdW-DF2": -0.48, "r²SCAN+rVV10": -0.55, "optB88-vdW": -0.49, "RPBE": -0.38, "range": "0.17 eV, 36% of their mean size (0.07 eV without RPBE)", "signs": "agree"}, "rates": {"about": "By transition-state theory, at kT/h over the highest in free energy of the top and the two sides, with no tunnelling, diffusion or count of equivalent paths. Where two fragments meet, a constant is per site, and is to be multiplied by both coverages. The adsorbate's atoms vibrate harmonically on a rigid slab, with imaginary modes and those under 50 cm⁻¹ raised to that, which understates the entropy of what is loosely bound.", "°C": [200, 300, 400], "forward": {"rev-vdW-DF2_zero_point_change_to_the_top_eV": -0.14, "rev-vdW-DF2_prefactor_over_the_top_at_300_°C_per_s": "1.2e+13", "log10_rate_constant_per_s": {"rev-vdW-DF2": [10.2, 10.8, 11.2], "r²SCAN+rVV10": [9.9, 10.5, 11.0], "optB88-vdW": [9.9, 10.5, 11.0], "RPBE": [9.8, 10.5, 10.9], "range": [0.4, 0.3, 0.3], "range_without_RPBE": [0.3, 0.3, 0.2]}}, "backward": {"rev-vdW-DF2_zero_point_change_to_the_top_eV": -0.02, "rev-vdW-DF2_prefactor_over_the_top_at_300_°C_per_s": "1.6e+13", "log10_rate_constant_per_s": {"rev-vdW-DF2": [4.0, 5.6, 6.8], "r²SCAN+rVV10": [3.0, 4.8, 6.1], "optB88-vdW": [3.7, 5.4, 6.6], "RPBE": [4.7, 6.3, 7.4], "range": [1.7, 1.5, 1.3], "range_without_RPBE": [1.0, 0.8, 0.7]}}}, "in_rev-vdW-DF2": {"apart": {"CH3CH2C(O)CHCHCHCHCH*": "C to 3 Mo (×2); C to 1 Mo (×3); H to 1 Mo (×2); C to 2 Mo; O to 2 Mo", "CH3CH2C(O)CHCHCCHCH*": "C to 3 Mo (×2); C to 1 Mo (×3); C to 2 Mo; H to 1 Mo; O to 2 Mo", "H*": "H to 3 Mo"}, "along_the_path": {"before": {"eV_against_the_top_on_the_structures_mesh": -0.4, "parting_C5–H6_Å": 1.16, "bonded": "C to 3 Mo (×2); C to 1 Mo (×3); H to 1 Mo (×2); C to 2 Mo; O to 2 Mo"}, "top": {"eV_against_the_top_on_the_structures_mesh": 0.0, "parting_C5–H6_Å": 1.62, "bonded": "C to 3 Mo (×2); C to 1 Mo (×3); H to 1 Mo (×2); C to 2 Mo; O to 2 Mo"}, "after": {"eV_against_the_top_on_the_structures_mesh": -0.95, "parting_C5–H6_Å": 3.19, "bonded": "C to 3 Mo (×2); C to 1 Mo (×3); H to 3 Mo; C to 2 Mo; H to 1 Mo; O to 2 Mo"}}, "at_the_top": {"bonds_to_the_slab_Å": {"C1–Mo(s)": [2.15, 2.3, 2.37], "C3–Mo(s)": [2.25], "C5–Mo(s)": [2.22, 2.37, 2.55], "H6–Mo(s)": [1.8], "C7–Mo(s)": [2.25], "C9–Mo(s)": [2.35, 2.37], "H10–Mo(s)": [2.03], "C11–Mo(s)": [2.26], "O12–Mo(s)": [2.13, 2.21]}, "own_bonds_Å": {"C1–C3": 1.45, "C3–C5": 1.44, "C5–C7": 1.46, "C7–C9": 1.45, "C9–H10": 1.16, "C9–C11": 1.47, "C11–O12": 1.38, "C11–C13": 1.51, "C13–C16": 1.54}, "bader_charge_e": -2.32, "bader_charges_e": {"C1": -0.62, "C3": -0.14, "C5": -0.38, "C7": -0.17, "C9": -0.29, "C11": 0.37, "O12": -1.11, "C13": 0.07, "C16": 0.03}, "work_function_eV": {"clean": 4.84, "with_it": 4.18}, "d_band_centre_of_the_bonded_atoms_when_clean_eV": -0.21, "largest_move_of_a_slab_atom_Å": 0.14, "wavenumbers_cm-1": "957i 60 68 130 181 197 211 232 272 298 350 369 388 404 423 445 483 501 510 541 591 622 670 723 764 778 794 940 965 994 1014 1035 1085 1107 1140 1147 1164 1207 1219 1276 1294 1316 1350 1355 1423 1444 1453 1630 2347 2697 2940 2946 2978 2986 3013 3018 3024", "structure_Å": "C1 0.00 0.00 1.59; H2 0.74 -0.66 2.12; C3 -0.05 1.31 2.21; H4 0.62 1.54 3.05; C5 -0.97 2.32 1.74; H6 -2.55 1.96 1.80; C7 -0.85 3.68 2.24; H8 -0.11 3.90 3.01; C9 -1.86 4.67 1.88; H10 -2.95 4.31 1.98; C11 -1.69 6.09 2.18; O12 -2.69 6.92 1.74; C13 -0.95 6.60 3.39; H14 0.03 6.09 3.46; H15 -0.74 7.67 3.25; C16 -1.76 6.37 4.68; H17 -1.22 6.76 5.55; H18 -1.95 5.30 4.84; H19 -2.73 6.89 4.62; Mo(s) -1.28 -0.87 0.10; Mo(s) 1.53 -0.88 0.00; Mo(s) 0.57 1.64 0.08; Mo(s) -2.25 1.70 0.04; Mo(s) -0.40 4.19 0.09; Mo(s) -3.20 4.26 -0.03; Mo(s) -1.24 6.80 0.08; Mo(s) -4.07 6.87 0.11"}}, "run_times": ["a search for a fragment's poses with the learned potential PET-MAD (83 atoms): 693 s on 16 vCPUs (AMD EPYC).", "a search for a step's saddles with the learned potential PET-MAD (83 atoms): 437 s on 16 vCPUs (AMD EPYC).", "rev-vdW-DF2 search for a saddle and its ends in our DFT code, with the learned potential PET-MAD choosing the steps, 2 runs (83 atoms): 671 to 1,122 s each on 16 vCPUs (AMD EPYC).", "rev-vdW-DF2 relaxation of a slab in our DFT code (64 atoms): 29 s on 16 vCPUs (AMD EPYC).", "rev-vdW-DF2 single point on a slab in our DFT code, with a search for lower electronic states, 3 runs (64 to 83 atoms): 20 to 481 s each on 16 vCPUs (AMD EPYC).", "r²SCAN+rVV10 single point on a slab in our DFT code, with a search for lower electronic states, 2 runs (64 to 83 atoms): 166 to 326 s each on 16 vCPUs (AMD EPYC, Intel Xeon).", "optB88-vdW single point on a slab in our DFT code, with a search for lower electronic states, 2 runs (64 to 83 atoms): 41 to 62 s each on 16 vCPUs (AMD EPYC).", "RPBE single point on a slab in our DFT code, with a search for lower electronic states, 2 runs (64 to 83 atoms): 45 to 64 s each on 16 vCPUs (AMD EPYC).", "searches for saddles and their ends with a learned potential, and not DFT (83 atoms): 15 s on one shared H100.", "rev-vdW-DF2 force constants of an adsorbate by finite differences in our DFT code, 4 runs (83 atoms): 478 to 809 s each on 16 vCPUs (AMD EPYC)."]}